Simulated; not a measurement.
{"formula": "LiPtIO6", "space_group": "P-31c", "property": "spin–orbit splittings at the band edges", "method": {"name": "r²SCAN with spin–orbit coupling", "program": "dft", "known_error": "In our tests on 11 semiconductors with no atom heavier than tellurium, r²SCAN's split-off energies were typically 5% under the measured ones (in Carrier and Wei, arXiv:cond-mat/0403409), while its gaps are usually too narrow, and its spin splittings have had only one test against measurement (Sakano et al., arXiv:1205.3005)."}, "notes": ["The bands, and so the gap, were made self-consistent with spin–orbit coupling, with no atom moved.", "The crystal has an inversion, which with time reversal keeps every level twofold, so no band's spins are split.", "Coordinates of k are in the reciprocal axes of the conventional cell.", "The remaining notes are on the crystal's structure and ground state.", "In our tests on compounds of Rh, Ir, Pd, Pt or Au with oxygen or a halogen, the gap in r²SCAN was typically 30 to 50% narrower than HSE06's, which may itself be too wide."], "values": {"r²SCAN_gap_without_the_coupling_eV": 2.5, "r²SCAN_gap_with_the_coupling_eV": 2.46, "valence_top_at": "near k = (0.5, −0.25, 0.44)", "conduction_bottom_at": "near k = (0.25, 0.25, 0.29)", "valence_spin_splitting_meV": 0, "valence_spin_splitting_coefficient_α_eV_Å": 0, "conduction_spin_splitting_meV": 0, "conduction_spin_splitting_coefficient_α_eV_Å": 0}, "structure": {"cell": {"a": 5.131, "c": 9.262}, "sites": [["Li", "2b", 0, 0, 0], ["Pt", "2c", "1/3", "2/3", 0.25], ["I", "2d", "2/3", "1/3", 0.25], ["O", "12i", 0.0142, 0.3647, 0.6367]], "relaxed_in": "r²SCAN", "starting_structure": "a calculated one from the Alexandria database"}, "ground_state": {"method": "r²SCAN", "program": "dft", "energy_above_hull_meV_per_atom": 19, "magnetic_order": "none"}, "notes_on_the_results": {"notes": ["Without the coupling, neither edge is a threefold level that lies clear of the other bands, so no split-off energy is given."]}, "run_times": {"this_property": ["r²SCAN+SOC single point with band energies (18 atoms, 48 k-points, with a search for the band edges over many further k-points): 8 s on 16 vCPUs (Intel Xeon)."]}}